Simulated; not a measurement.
{"formula": "RbCu(SeO4)2", "space_group": "C2/m", "property": "relaxed structure and formation energy", "method": {"name": "r²SCAN", "program": "dft", "known_error": "On oxides and halides in our tests, it missed measured formation enthalpies by 0.07 eV per atom and volumes by 1% on average. Its competing phases and elements may have used any of our builds. Put on one zero, their energies agreed within 0.13 meV per atom in nine of ten, but about one magnetic run in fifty ended in another state."}, "notes": ["A learned potential took the relaxation's first steps, and DFT finished it. No distortion of lower symmetry was looked for, except any that an order of spins or orbitals brings, so the crystal may be unstable against one.", "The hull is built from a list of measured and predicted phases of these elements, in the same method. Most of those were relaxed by a learned potential and then loosely by DFT, which in a few left the potential's cell as it was.", "In our tests the cohesive energies of 22 transition metals missed by 0.4 eV per atom on average, and a compound carries its elements' errors in proportion.", "A label such as O1 counts that element's sites, in the structure's order.", "The formation energy is relative to bcc Rb, fcc Cu, trigonal Se and O₂ molecules.", "Our list of phases has no other structure of this formula, so none was compared.", "In our tests on oxides and fluorides of Cu or Ag that is beyond divalent, the gap in r²SCAN was typically 45 to 65% narrower than HSE06's, which may itself be too wide."], "values": {"formation_energy_eV_per_atom": -0.852, "energy_above_hull_meV_per_atom": 50, "cohesive_energy_eV_per_atom": 3.55, "band_gap_eV": 0.86, "gap_is_direct": false, "least_direct_gap_eV": 1.14, "density_g_per_cm3": 3.91, "volume_Å3_per_atom": 15.39, "magnetic_order": "none", "dimensions_of_bonding": 3, "is_polar": false, "nearest_neighbours_Å": {"Se–O": 1.61, "Cu–O": 1.83, "Rb–O": 2.89}, "neighbours": {"Rb": "10 O (2 at 2.89, 4 at 3.01 and 4 at 3.32 Å)", "Cu": "4 O at 1.83 Å [CuO₄ square, angles 86 to 94°]", "Se": "4 O (2 at 1.61 and 2 at 1.71 Å) [SeO₄ tetrahedron, angles 101 to 118°]", "O1": "1 Se at 1.61 Å and 1 Rb at 2.89 Å", "O2": "1 Se at 1.61 Å and 2 Rb at 3.01 Å", "O3": "1 Se at 1.71 Å, 1 Cu at 1.83 Å (Se–O–Cu 126°) and 1 Rb at 3.32 Å"}, "lowest_mixture_of_other_formulas": [{"formula": "CuSeO4", "space_group": "Pnma", "share_of_atoms": 0.5, "formation_energy_eV_per_atom": -0.693, "structure_is_from": "the Materials Project"}, {"formula": "Rb2Se2O7", "space_group": "C2/c", "share_of_atoms": 0.458, "formation_energy_eV_per_atom": -1.21, "structure_is_from": "the Materials Project"}, {"formula": "O2", "space_group": "C2/m", "share_of_atoms": 0.042, "formation_energy_eV_per_atom": -0.028, "structure_is_from": "the Materials Project"}], "energy_above_that_mixture_meV_per_atom": 50}, "structure": {"cell": {"a": 10.728, "b": 5.139, "c": 7.524, "beta": 117.06}, "sites": [["Rb", "2a", 0, 0, 0], ["Cu", "2d", 0, 0.5, 0.5], ["Se", "4i", 0.1905, 0, 0.6455], ["O", "4i", 0.1793, 0, 0.4249], ["O", "4i", 0.3441, 0, 0.8337], ["O", "8j", 0.105, 0.2562, 0.6861]], "relaxed_in": "r²SCAN", "before_relaxation": {"source": "a calculated one, made by putting other elements into a structure from the Materials Project or the Crystallography Open Database and relaxing it with the learned potential PET-OMat", "space_group": "C2/m", "cell": {"a": 11.397, "b": 5.214, "c": 7.836, "beta": 118.87}, "sites": [["Rb", "2a", 0, 0, 0], ["Cu", "2d", 0, 0.5, 0.5], ["Se", "4i", 0.1876, 0, 0.6429], ["O", "4i", 0.1718, 0, 0.4241], ["O", "4i", 0.3388, 0, 0.8314], ["O", "8j", 0.1078, 0.2582, 0.6851]]}}, "notes_on_the_results": {"notes": ["Through its 4 O, Cu shares corners with 4 Se. Through its 4 O, Se shares corners with 2 Cu. That count leaves out Rb.", "No moments survive from a start with parallel spins.", "The band gap is indirect, from the zone-boundary point k = (1, 0, −0.5) to a point near k = (0, 0.49, 0.5). The least direct gap lies at a point near k = (0, 0.49, 0.5). Here k is in the reciprocal axes of the conventional cell."]}, "run_times": {"relaxation_and_ground_state": ["The learned potential PET-MAD, first guess at the structure, which DFT may not use (12 atoms): 11 s on 4 vCPUs (AMD EPYC).", "r²SCAN single point, 3 runs (12 atoms): from 8 s (60 k-points, spin-polarised) to 31 s (240 k-points) on 4 vCPUs, summing to 49 s.", "r²SCAN relaxation (12 atoms, 108 k-points, 8 steps): 13 s on 16 vCPUs (Intel Xeon).", "r²SCAN single point with band energies (12 atoms, 120 k-points, bands at 208 k-points): 19 s on 16 vCPUs (Intel Xeon).", "r²SCAN single point with band energies (12 atoms, 120 k-points, bands at 55 k-points): 27 s on 4 vCPUs (Intel Xeon).", "Together these used 14 vCPU-minutes."]}}